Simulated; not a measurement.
{"formula": "CrRhPt", "space_group": "I4mm", "property": "altermagnetism and spin splitting", "method": {"name": "r²SCAN", "program": "dft", "known_error": "Its classing of a given order agreed with a second analysis for all 137 antiferromagnets in our tests, so it is as sure as the calculated order and structure."}, "notes": ["In the calculated order, spins are opposed in all of the Cr–Cr pairs at 2.71 Å and in none at 3.83 Å. The real crystal's pattern can be another.", "The values leave out spin–orbit coupling.", "The remaining notes are on the crystal's structure and ground state.", "r²SCAN puts the magnetic metals Cr, Fe and Co too low in energy beside many of their compounds, so one that has been made can seem unstable, most of all where that element is among its competing phases.", "r²SCAN can give a metal moments that are too large, or that the real one lacks, and can choose the wrong order.", "r²SCAN's large moments on Cr made several metals' volumes over 5% too large in our tests."], "caution": "The crystal's structure or ground state is in some doubt; see the notes after the results.", "values": {"is_altermagnet": false, "largest_spin_moment_within_a_sphere_μB": 2.61}, "structure": {"cell": {"a": 2.712, "c": 11.404}, "sites": [["Cr", "2a", 0, 0, 0], ["Rh", "2a", 0, 0, 0.3445], ["Pt", "2a", 0, 0, 0.664]], "relaxed_in": "r²SCAN", "starting_structure": "a calculated one from the Alexandria database"}, "ground_state": {"method": "r²SCAN", "program": "dft", "energy_above_hull_meV_per_atom": 33, "magnetic_order": "antiferromagnetic"}, "notes_on_the_results": {"notes": ["It isn't an altermagnet, since a translation takes one spin's atoms to the other's, which makes the two spins' bands the same at every k-point. None of the orders that were searched is one.", "The remaining notes are on the crystal's structure and ground state.", "Another structure of this formula, one from our own calculations in space group Cmcm, lies 14 meV per atom below the crystal."]}}